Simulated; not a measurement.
{"formula": "Ti2Pd3Pt3", "space_group": "P6_3/mmc", "property": "electric field gradients and quadrupole couplings", "method": {"name": "r²SCAN", "program": "our DFT code", "known_error": "These runs use's own PAW data, which differ from the ground state's."}, "notes": ["The gradients are for atoms at rest. Vzz is the tensor's principal value of largest size. A coupling is the size of eQVzz/h, for the isotope's tabulated quadrupole moment Q (Stone, IAEA, INDC(NDS)-0833, 2021). A site's number counts its element's sites in the structure's order.", "Spin–orbit coupling is left out, which can move the gradients at and beside Pt. In our tests it moved some heavy elements' by next to nothing, and Bi's in Bi₂Se₃ by over half.", "We haven't compared a gradient at Pt with measurement, so the known error doesn't cover it."], "caution": "Some of these results are doubtful; see the notes after them.", "structure": {"cell": {"a": 5.524, "c": 9.019}, "sites": [["Ti", "2a", 0, 0, 0], ["Ti", "2c", "1/3", "2/3", 0.25], ["Pd", "6g", 0.5, 0, 0], ["Pt", "6h", 0.8331, 0.6662, 0.25]], "relaxed_in": "r²SCAN", "starting_structure": "a calculated one, made by putting other elements into a structure from the Materials Project or the Crystallography Open Database and relaxing it with the learned potential PET-OMat"}, "values": {"sites": {"Ti1": {"Vzz_1e21_V_per_m2": -2.92, "asymmetry": 0.0, "isotope": "49Ti", "quadrupole_coupling_size_MHz": 17.4, "highest_NQR_line_MHz": 3.74}, "Ti2": {"Vzz_1e21_V_per_m2": 1.61, "asymmetry": 0.0, "isotope": "49Ti", "quadrupole_coupling_size_MHz": 9.62, "highest_NQR_line_MHz": 2.06}, "Pd": {"Vzz_1e21_V_per_m2": -8.21, "asymmetry": 0.06, "isotope": "105Pd", "quadrupole_coupling_size_MHz": 131, "highest_NQR_line_MHz": 39.3}, "Pt": {"Vzz_1e21_V_per_m2": 9.15, "asymmetry": 0.22, "Vzz_axis": "at right angles to c (towards a neighbouring Ti)"}}}, "ground_state": {"method": "r²SCAN", "program": "our DFT code", "energy_above_hull_meV_per_atom": 0, "magnetic_order": "none"}, "notes_on_the_results": {"notes": ["By Löwdin's projections in our DFT code, Pt's d orbitals hold 8.97 electrons, and dxy + dx²−y² − (dxz + dyz)/2 − dz² is +0.02, with z along the axis of Vzz. These counts move charge from anions to cations, so they compare only between sites with like neighbours, and to about 0.03 electron. A positive imbalance makes Vzz more positive, but uneven p orbitals, which aren't counted, often outweigh it.", "The gradient at Pd and Pt is what is left of large parts that cancel. In our repeats of gradients over 0.3 × 10²¹ V/m² that passed our other checks, our DFT code's and VASP's sizes differed by over a quarter at 3 of 36 sites of Pd.", "At Ti1, Ti2 and Pd, a coarser mesh of k-points may change the gradient by up to a quarter, or by 0.04 × 10²¹ V/m² where it is small."]}, "run_times": {"this_property": ["Our DFT code, r²SCAN single point with electric field gradients (16 atoms, 1,008 k-points): 61 s on 4 vCPUs (Intel Xeon).", "Our DFT code, r²SCAN single point with electric field gradients on a coarser k-mesh as a check (16 atoms, 486 k-points): 80 s on 4 vCPUs (Intel Xeon).", "Our DFT code, r²SCAN single point (16 atoms, 486 k-points): 72 s on 4 vCPUs (Intel Xeon).", "Together these used 14 vCPU-minutes."]}}